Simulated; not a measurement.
{"series": "cyclo[C(CH2CH3)CH2CH2CH2CH2CH2]*, on the clean faces of conductors", "what_changes": "the face", "about": "These values are gathered from the members' own records, and the series may have further members that aren't given here. A pair of members is compared in the methods that have both. The methods disagree on it if two put it in opposite orders, each by more than any stated margin, and it's otherwise too close to tell if one is within that margin. Signs are counted likewise. A percentage is null where the mean size is within the margin. Agreement between methods doesn't show that they're right.", "quantities": [{"quantity": "the energy of 8 CH4(g) → cyclo[C(CH2CH3)CH2CH2CH2CH2CH2]* + 8.5 H2(g), in eV", "methods_and_checks": ["Plane-wave PAW DFT. rev-vdW-DF2 made the structures and vibrations, from starts that learned potentials proposed, and r²SCAN+rVV10, optB88-vdW and RPBE are single points on those structures. optB88-vdW is close kin to rev-vdW-DF2, so their agreement shows little, and RPBE has no dispersion, so it binds large fragments too weakly. A star marks what is adsorbed. Each fragment is alone in its cell on a clean face, where a film that grows is crowded and rough. Energies are electronic, with no zero-point energy unless they say so. Against 9 binding energies of H, O and small molecules on Ru, Rh and Ir, derived from measurements, the mean absolute error was 0.33 eV (29% of the mean size) in rev-vdW-DF2, 0.49 (43%) in r²SCAN+rVV10, 0.33 (29%) in optB88-vdW and 0.29 (25%) in RPBE. In rev-vdW-DF2, all of them were too strong. RPBE's error is mostly that of NH₃ and two alkanes, which it binds too weakly or not at all. In rev-vdW-DF2, 7 differences between them of over 0.2 eV (0.61 on average) were 25% off, and 100% had the right sign. So rev-vdW-DF2 missed our pass mark (0.2 eV and 25%, with differences under 50% off and 85% right in sign). Trends between faces are barely tested. No measured case had a halogen, a precursor or a large ligand, or was on Mo or a compound."], "members": [{"member": "Mo(110)", "rev-vdW-DF2": 4.8, "r²SCAN+rVV10": 5.36, "optB88-vdW": 4.85, "RPBE": 7.69}, {"member": "Mo(111)", "rev-vdW-DF2": 4.81, "r²SCAN+rVV10": 5.35, "optB88-vdW": 4.77, "RPBE": 7.63}, {"member": "Mo(321)", "rev-vdW-DF2": 4.35, "r²SCAN+rVV10": 4.81, "optB88-vdW": 4.38, "RPBE": 7.05}, {"member": "Ru(0001)", "rev-vdW-DF2": 4.79, "r²SCAN+rVV10": 5.24, "optB88-vdW": 4.8, "RPBE": 7.99}, {"member": "Ru(10-11)", "rev-vdW-DF2": 4.73, "r²SCAN+rVV10": 5.19, "optB88-vdW": 4.77, "RPBE": 7.67}, {"member": "Ru(10-15)", "rev-vdW-DF2": 4.26, "r²SCAN+rVV10": 4.72, "optB88-vdW": 4.26, "RPBE": 7.33}], "agreement": {"margin": 0.05, "all methods but RPBE": {"on_each_member's_sign": {"agree": 6, "disagree": 0}, "on_each_pair's_order": {"agree": 10, "disagree": 0, "too_close_to_tell": 5}}, "all methods": {"on_each_member's_sign": {"agree": 6, "disagree": 0}, "on_each_pair's_order": {"agree": 8, "disagree": 3, "too_close_to_tell": 4}}, "r²SCAN+rVV10 against rev-vdW-DF2": {"on_each_member's_sign": {"agree": 6, "disagree": 0}, "on_each_pair's_order": {"agree": 11, "disagree": 0, "too_close_to_tell": 4}, "mean_difference": 0.488, "mean_absolute_difference_as_percent_of_the_mean_size": 10.6, "mean_absolute_difference_in_changes_between_members_as_percent_of_their_mean_size": 19.0}, "optB88-vdW against rev-vdW-DF2": {"on_each_member's_sign": {"agree": 6, "disagree": 0}, "on_each_pair's_order": {"agree": 10, "disagree": 0, "too_close_to_tell": 5}, "mean_difference": 0.015, "mean_absolute_difference_as_percent_of_the_mean_size": 0.6, "mean_absolute_difference_in_changes_between_members_as_percent_of_their_mean_size": 14.2}, "RPBE against rev-vdW-DF2": {"on_each_member's_sign": {"agree": 6, "disagree": 0}, "on_each_pair's_order": {"agree": 9, "disagree": 1, "too_close_to_tell": 5}, "mean_difference": 2.94, "mean_absolute_difference_as_percent_of_the_mean_size": 63.5, "mean_absolute_difference_in_changes_between_members_as_percent_of_their_mean_size": 79.3}}}]}